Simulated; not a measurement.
{"formula": "TiO2", "space_group": "P4_2/mnm", "property": "an insulator's band gap by Slater's half-occupation idea, a semilocal stand-in for GW", "method": {"name": "the DFT-1/2 method, starting from the crystal as relaxed in r²SCAN", "program": "VASP 6.6.1; Quantum ESPRESSO 7.5 for the free atoms' tabulated potentials", "run_in": "PBEsol-1/2", "in_general": "Ferreira, Marques and Teles's method (2008) adds to PBEsol the change in an atom's potential on losing half an electron, cut off to give the widest gap. It is self-consistent, without spin–orbit coupling. Against Tran and Blaha's measured gaps (2017), ours average 0.3 eV too wide for 32 semiconductors (at worst 1.0), and too narrow for five wide-gap oxides (0.5), seven wide-gap halides (1.0), and copper(I) oxide and halides (0.9). Quantum ESPRESSO's atomic code gives that change in the potential, and VASP the levels. Our own scripts trim the change, add it to the PAW data, choose the shells and radii, and find the band edges.", "caveats": ["Its base functional and its rule for d shells were kept here partly because the alternatives overshot measured gaps further, and this crystal may have been among those compared."]}, "structure": {"cell": {"a": 4.597, "c": 2.953}, "sites": [["Ti", "2a", 0, 0, 0], ["O", "4f", 0.3046, 0.3046, 0]], "relaxed_in": "r²SCAN", "starting_structure": "a measured one from the Crystallography Open Database"}, "values": {"band_gap_in_PBEsol-1/2_in_eV": 3.29, "excess_of_the_least_direct_gap_over_the_band_gap_in_PBEsol-1/2_in_eV": 0}, "notes_on_the_results": {"notes": ["Band gap in PBEsol-1/2, by VASP, on the structure that r²SCAN gave: 3.29 eV, direct, at Γ.", "In plain PBEsol, the valence top's projection on the atoms' orbitals is 96% O p. Half an electron was taken from O 2p.", "The radius was scanned on a coarser k-mesh, where plain PBEsol gives a gap of 1.84 eV. With O 2p's potential cut off at 1.24, 1.45 and 1.70 Å, the gap is 3.11, 3.29 and 3.07 eV, so 1.44 Å was taken, at the peak of a curve through those.", "With the correction, the projection is 98% O p at the valence top, and 95% Ti d at the conduction bottom.", "Band gap in r²SCAN itself, by our DFT code in the ground state: 2.22 eV, direct, at Γ."]}, "run_times": {"this_calculation": ["VASP, PBEsol-1/2 ground state and band-edge search, with the coarser runs that choose the correction (6 atoms, 144 k-points): 46 s on 16 vCPUs (AMD EPYC)."]}}